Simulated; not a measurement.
{"formula": "Ba2SiO4", "space_group": "Pnma", "property": "an insulator's gap by self-consistent GW, with excitons in the screening", "method": {"name": "QSGW with the vertex, starting from the crystal as relaxed in r²SCAN", "program": "VASP 6.6.1; our DFT code", "as_run": ["QSGW with the vertex, by VASP on top of our DFT code's G₀W₀, on the structure that r²SCAN relaxed in our DFT code, without spin–orbit coupling or phonons. Starting from HSE06, the levels and orbitals are iterated in both G and the screening, first plainly and then with the attraction between electrons and holes in the screening."], "by_quantity": ["band gap, least direct gap: QSGW with the vertex"], "in_general": "Quasiparticle self-consistent GW, with a vertex that adds the attraction between electrons and holes to its screening, and so removes most of plain QSGW's excess. A like method missed measured gaps by 0.3 eV on average over 101 crystals (Großmann and colleagues, 2025). Spin–orbit coupling and phonons, which both narrow gaps, are left out. Our DFT code calculates the first step and VASP the further cycles. Our own scripts extrapolate the first step in plane waves and k-points, add the cycles' change, corrected for their coarse mesh, and interpolate onto denser bands.", "caveats": ["The vertex's step is from 4 k-points, with 96 filled bands and 26 empty ones. The numerical error is about ±0.52 eV, its largest part from the vertex's bands and cycles."]}, "notes": ["QSGW with the vertex, by VASP on top of our DFT code's G₀W₀, on the structure that r²SCAN relaxed in our DFT code, without spin–orbit coupling or phonons. Starting from HSE06, the levels and orbitals are iterated in both G and the screening, first plainly and then with the attraction between electrons and holes in the screening.", "The attraction between electrons and holes makes the electrons screen more strongly, and that is what narrows the gap."], "structure": {"cell": {"a": 7.521, "b": 5.802, "c": 10.257}, "sites": [["Ba", "4c", 0.0086, 0.25, 0.1943], ["Ba", "4c", 0.3389, 0.25, 0.9155], ["Si", "4c", 0.272, 0.25, 0.5794], ["O", "4c", 0.194, 0.25, 0.4291], ["O", "4c", 0.4886, 0.25, 0.584], ["O", "8d", 0.1929, 0.0189, 0.6499]], "relaxed_in": "r²SCAN", "starting_structure": "a calculated one from the Materials Project"}, "values": {"band_gap_by_QSGW_with_the_vertex_in_eV": 8.77, "least_direct_gap_by_QSGW_with_the_vertex_in_eV": 8.77}, "notes_on_the_results": {"notes": ["Band gap by QSGW with the vertex: 8.77 eV, direct, at Γ. Other k-points, in another valley or along a flat band, lie so near an edge in energy that whether the gap is direct is too close to tell. Taken at face value, the valence band is 0.02 eV lower at the zone-boundary point k = (0, 0.5, 0.5) than at Γ. Here k is in the reciprocal axes of the conventional cell.", "Between the two edge states HSE06 gives a gap of 6.42 eV, one step of GW from it gives 7.87, QSGW gives 8.99 and QSGW with the vertex gives 8.77."], "on_the_method": {"uncertainty_of_the_calculation": {"band gap": "0.52 eV"}}}, "run_times": {"this_calculation": ["Our DFT code, G₀W₀@HSE06 quasiparticle energies with their ground state, 2 runs (28 atoms, 1,112 bands, 100 eV screening cutoff): 18 min (8 k-points) and 2.1 h (16 k-points) on 16 vCPUs (AMD EPYC).", "Our DFT code, G₀W₀@r²SCAN quasiparticle energies with their ground state (28 atoms, 2 k-points, 1,112 bands, 100 eV screening cutoff): 3.6 min on 4 vCPUs (Intel Xeon).", "Our DFT code, G₀W₀@r²SCAN quasiparticle energies with their ground state, 2 runs (28 atoms, 2 k-points): 71 s (1,190 bands, 105 eV screening cutoff) and 7.9 min (2,250 bands, 165 eV screening cutoff) on 16 vCPUs (AMD EPYC).", "Our DFT code, G₀W₀@r²SCAN quasiparticle energies with their ground state (28 atoms, 2 k-points, 4,357 bands, 260 eV screening cutoff): 13 min on 60 vCPUs (AMD EPYC).", "Our DFT code, r²SCAN single point with band energies (28 atoms, 24 k-points, bands at 2 k-points): 43 s on 4 vCPUs (Intel Xeon)."]}}